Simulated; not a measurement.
{"formula": "FrSrSb", "space_group": "P4/nmm", "property": "refractive index and optical absorption", "method": {"name": "r²SCAN+rVV10 by independent particles, moved to HSE06's gap, without excitons, local fields, phonons or spin–orbit coupling", "program": "dft", "known_error": "In our tests on 54 crystals with direct gaps over 1.2 eV, it missed the refractive index measured below the gap by 3% on average, while Abbe numbers were about a quarter too high, and absorption near the edge was often only half the measured."}, "notes": ["If p, d or f levels of Sb form a band edge, spin–orbit coupling mixes them, which can brighten a weak or forbidden transition, though not one that parity forbids.", "The onsets share the error of HSE06's gap. In our tests on 150 semiconductors to which it gave 1 to 4 eV, HSE06 missed the measured gap by 0.3 eV on average, and was up to about 1 eV too narrow in ionic ones.", "The remaining notes are on the crystal's structure and ground state.", "Nearly all the compounds of Fr from which the hull is built are copies of like elements' compounds, so a missing competing phase is likelier than usual.", "The gap in r²SCAN+rVV10 is typically 20 to 30% too narrow, by our tests."], "caution": "Some of these results are doubtful; see the notes after them.", "values": {"refractive_index_at_long_wavelengths": 2.51, "electronic_permittivity": 6.31, "refractive_index_at_589_nm": 3.3, "refractive_index_at_589_nm_by_polarisation": {"across c": 3.15, "along c": 3.58}, "birefringence_at_long_wavelengths": 0.055, "birefringence_at_589_nm": 0.427, "abbe_number": null, "onset_of_direct_absorption_at_1_per_μm_eV": 2.09, "onset_above_band_gap_eV": 0.45, "onset_of_direct_absorption_at_10_per_μm_eV": 2.25, "direct_absorption_at_589_nm_per_μm": 1.3, "efficiency_of_an_ideal_solar_cell_0.5_μm_thick_by_direct_absorption_percent": 15.9}, "structure": {"origin_choice": 2, "cell": {"a": 5.688, "c": 8.901}, "sites": [["Fr", "2c", 0.25, 0.25, 0.3705], ["Sr", "2a", 0.75, 0.25, 0], ["Sb", "2c", 0.25, 0.25, 0.8077]], "relaxed_in": "r²SCAN+rVV10", "starting_structure": "a guess, made by putting other elements into another crystal's structure, with its cell estimated from like compounds, by learned potentials and a fit to DFT's volumes"}, "ground_state": {"method": "r²SCAN+rVV10", "program": "dft", "energy_above_hull_meV_per_atom": 0, "magnetic_order": "none"}, "notes_on_the_results": {"notes": ["Every transition is moved up by 0.21 eV, which makes the least direct gap 1.75 eV, as in HSE06. The band gap in HSE06 is 1.64 eV, and without phonons nothing is absorbed between the two.", "The transition across r²SCAN+rVV10's least direct gap, at Γ, is forbidden or nearly so: its Kane energy 2|p|²/m is under 0.01 eV. The first transition at that point whose mean Kane energy is 1 eV or more lies 0.30 eV higher.", "Direct absorption that is under 1 per μm, but can still matter in a thick piece, begins at the least direct gap of 1.75 eV.", "The polarisations' onsets lie close together: their spread, from where one reaches 1 per μm to where all do, is 0.04 eV.", "Up to 9 eV, the mean ε₂, smoothed by 0.1 eV, has peaks of 11 at 3.5 eV, 9.1 at 4.2 eV, 2.7 at 6.4 eV and 2.0 at 7.6 eV.", "Light of 589 nm lies above the direct gap, so the index there is the real part of a complex one, which we haven't tested and which can change fast with the wavelength. The mean index rises by 0.3996 from 656 to 486 nm, for an Abbe number of 5.8, which doesn't count, since the crystal absorbs at or near those wavelengths.", "Sunlight (AM1.5G) offers 24.3 mA/cm² above the band gap of 1.64 eV, of which a film 500 nm thick on a mirror, with no reflection at its front, absorbs 13.0 by direct transitions. With only the radiative loss of a perfect absorber with that gap, a film's efficiency would be 15.9%.", "Spin–orbit coupling, which is left out, narrows the least direct gap by 0.17 eV, and may move the onsets by as much. The absorption at 589 nm could then be much stronger."]}, "run_times": {"this_property": ["HSE06 single point with band energies (6 atoms, 75 k-points, bands at 5 k-points): 11 s on 16 vCPUs (AMD EPYC).", "r²SCAN+rVV10 single point with independent-particle optics, 2 runs (6 atoms, 64 k-points): 38 s (1 k-point for the optics, 25 empty bands) and 3.8 min (58 empty bands, k·p interpolation between the k-points) on 4 vCPUs (Intel Xeon).", "Together these used 20 vCPU-minutes."]}}